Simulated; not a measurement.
{"formula": "Ba3Th2ZrAs6", "space_group": "C2/m", "property": "orbital make-up of the electronic states", "method": {"name": "r²SCAN+rVV10, with Löwdin's projections of the states", "program": "our DFT code", "known_error": "In our tests on 61 crystals, our DFT code and VASP agreed within 0.05 eV on a centre and 1 point on a share nine times in ten, but another choice of orbitals often changes a share by 10 to 60% of itself, and typically moves a centre by 0.1 eV, or by 0.3 for an early metal's d and 0.7 for a metal's p."}, "notes": ["Our DFT code projects the states on free atoms' orbitals, made orthogonal by Löwdin's method, and our own script averages over energy, so counts and shares are approximate.", "A shell's centre is the mean energy of the middle 80% of its filled states, over all its element's atoms, and its marks are the means around their 10% and 90% points. Its count includes its share of the bonds, so a formally empty shell has one too.", "Energies are from the valence-band top, and states are counted down to −12 eV, or −17 for Ba 5p, Th 6d, Zr 4d, As 4s and As 4p. A shell may have gaps between its marks, so its centre is a mean and needn't be a level. Weight in a distant band can pull a mark far out, and the centre too.", "The shares of the highest filled and the lowest empty state are means over any states that are degenerate with them. Those within 0.3 eV can differ, since a flatter band nearby can outweigh that state.", "In reality the 5f states of Th are much changed by spin–orbit coupling and by correlation, which are left out, so their figures are only a rough guide.", "The rest of the states lies in shells that aren't named, such as most elements' outer s, or in no orbital, as between the atoms. Most metals' empty p shells aren't projected on, so their neighbours' counts and shares take in part of that weight.", "The empty d shell of Ba is projected on for the shares, and not for the counts.", "The d shells of Ba and Th are wide enough to take in part of the neighbours' states, so their weight in the filled states can be too high.", "The f shell of Th is empty in the free atom, so its count is mixed in from other states, and its weight in the filled states depends much on the projection.", "r²SCAN puts the empty f levels of Th too low, so their share of the lowest empty states can be too high.", "The remaining notes are on the crystal's structure and ground state.", "With spin–orbit coupling a gap in r²SCAN+rVV10 is usually too narrow, so it needn't be nearer the real one than the gap without."], "caution": "The crystal's structure or ground state is in some doubt; see the notes after the results.", "values": {"filled_shells": {"Ba 5p": {"electrons_per_atom": 6.0, "centre_eV": -13.04, "lower_mark_eV": -13.4, "upper_mark_eV": -12.2}, "Th 6d": {"electrons_per_atom": 2.5, "centre_eV": null, "lower_mark_eV": null, "upper_mark_eV": -1.0}, "Th 5f": {"electrons_per_atom": 0.5, "centre_eV": -1.06, "lower_mark_eV": -4.2, "upper_mark_eV": -0.4}, "Zr 4d": {"electrons_per_atom": 2.6, "centre_eV": null, "lower_mark_eV": null, "upper_mark_eV": -1.1}, "As 4s": {"electrons_per_atom": 1.6, "centre_eV": -9.6, "lower_mark_eV": -10.4, "upper_mark_eV": -8.7}, "As 4p": {"electrons_per_atom": 4.2, "centre_eV": -1.66, "lower_mark_eV": -2.9, "upper_mark_eV": -0.6}}, "shares_within_0.3_eV_of_the_valence_band_top_percent": {"As 4p": 72, "Th 5f": 15, "Ba 5d": 4, "Th 6d": 4, "Zr 4d": 1, "the rest": 3}, "shares_within_0.3_eV_of_the_conduction_band_bottom_percent": {"Ba 5d": 41, "Th 6d": 26, "Zr 4d": 16, "As 4p": 10, "Th 5f": 3, "the rest": 4}, "shares_of_the_highest_filled_state_percent": {"As 4p": 77, "Th 5f": 20, "the rest": 2}, "shares_of_the_lowest_empty_state_percent": {"Ba 5d": 47, "Th 6d": 30, "Zr 4d": 17, "As 4p": 2, "the rest": 3}}, "structure": {"cell": {"a": 7.461, "b": 12.925, "c": 7.872, "beta": 108.46}, "sites": [["Ba", "2a", 0, 0, 0], ["Ba", "4g", 0, 0.3316, 0], ["Th", "4h", 0, 0.1664, 0.5], ["Zr", "2d", 0, 0.5, 0.5], ["As", "4i", 0.2518, 0, 0.7096], ["As", "8j", 0.2286, 0.3408, 0.7083]], "relaxed_in": "r²SCAN+rVV10", "starting_structure": "a calculated one from the Alexandria database"}, "ground_state": {"method": "r²SCAN+rVV10", "program": "our DFT code", "energy_above_hull_meV_per_atom": 21, "magnetic_order": "none"}, "notes_on_the_results": {"notes": ["Part of Th 6d lies far down, among the s bands, which pull its lower mark down to −9.6 eV, and can pull its centre too, which comes out at −2.74 eV, so neither is given as a value.", "Part of Zr 4d lies far down, among the s bands, which pull its lower mark down to −6.4 eV, and can pull its centre too, which comes out at −2.03 eV, so neither is given as a value.", "The highest energy at which Ba 5p holds most of the states is −12.76 eV, and the next band begins 2.10 eV above that.", "These states are calculated without spin–orbit coupling, which would split Ba 5p, Th 5f and Th 6d, and could mix or swap the make-up of the band edges.", "The remaining notes are on the crystal's structure and ground state.", "In r²SCAN+rVV10, a gap as narrow as this crystal's is often half the real one, or less."]}, "run_times": {"this_property": ["Our DFT code, r²SCAN+rVV10 single point with density of states, 2 runs (12 atoms, 100 k-points, 648-point k-mesh for the density of states): 80 to 85 s each on 16 vCPUs (Intel Xeon).", "Of these, the runs added for the analysis of the shells (methods run: r²SCAN+rVV10) used 21 vCPU-minutes.", "Of these, the runs added for the analysis of the band edges (methods run: r²SCAN+rVV10) used 23 vCPU-minutes.", "A calculation may also rest on runs that weren't added for it."]}}